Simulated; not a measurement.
{"formula": "LaYIrO6", "space_group": "P-31c", "property": "infrared spectrum", "method": {"name": "r²SCAN, from the harmonic vibrations at Γ and the Born charges, with those charges from Berry phases, and with the electronic permittivity in HSE06", "program": "dft", "known_error": "In our tests of r²SCAN on 200 measured infrared and Raman lines of 41 crystals, half of the frequencies were within 1.6% and nine in ten within 7%, soft ones worst, but no intensity was compared with a measurement; none of those tests was on a magnet."}, "notes": ["In our tests HSE06's electronic permittivity was 5% below the measured one in MnO, and 7 to 25% below PBEsol+U's in four oxides.", "By symmetry, the optical modes are 3A1g + 8Eg, seen in Raman spectra alone; 5A2u + 9Eu, seen in infrared spectra alone; and 4A1u + 5A2g, seen in neither.", "Only a few kinds of bond are examined in naming a mode's motion, so it may also stretch others.", "The magnetic order has less symmetry than the atoms, and the modes are averaged over its domains, so any splitting that it causes is left out.", "The lines are at their harmonic, transverse frequencies. Stability away from Γ wasn't calculated. Intensities are areas, averaged over directions and for a mole of the formula as it's written. A relative one has the largest as 100, and is null where symmetry forbids the line. Brackets give the direction of the field that is absorbed. Only the main shares of the kinetic energy are given.", "The values leave out spin–orbit coupling.", "The remaining notes are on the crystal's structure and ground state.", "With spin–orbit coupling a gap in r²SCAN is usually too narrow, so it needn't be nearer the real one than the gap without.", "The magnetic orders were compared without spin–orbit coupling, which is strong on Ir, and can change which is lowest.", "r²SCAN can choose the wrong magnetic order, or give one to a crystal that really has none."], "caution": "Some of these results are doubtful; see the notes after them.", "structure": {"cell": {"a": 5.516, "c": 10.064}, "sites": [["La", "2b", 0, 0, 0], ["Y", "2c", "1/3", "2/3", 0.25], ["Ir", "2d", "2/3", "1/3", 0.25], ["O", "12i", 0.0428, 0.3803, 0.6409]], "relaxed_in": "r²SCAN", "starting_structure": "a calculated one from the Alexandria database"}, "values": {"infrared_active_lines": 14, "strongest_line_cm-1": 531, "its_intensity_km_per_mol": 2752, "total_intensity_km_per_mol": 11794, "highest_polar_longitudinal_frequency_cm-1": 706, "lines": [{"frequency_cm-1": 47, "symmetry": "A2u (∥ c)", "relative_intensity": 3, "raman_active": false, "kinetic_energy": "O 39%, Y 22%, Ir 21%"}, {"frequency_cm-1": 78, "symmetry": "Eg", "relative_intensity": null, "raman_active": true, "kinetic_energy": "Ir 50%, Y 26%, O 24%", "motion": "shifts IrO₆ groups"}, {"frequency_cm-1": 84, "symmetry": "A2g", "relative_intensity": null, "raman_active": false, "kinetic_energy": "Ir 62%, O 24%", "motion": "shifts IrO₆ groups"}, {"frequency_cm-1": 95, "symmetry": "Eu (⊥ c)", "relative_intensity": 5, "raman_active": false, "kinetic_energy": "La 97%"}, {"frequency_cm-1": 105, "symmetry": "A2g", "relative_intensity": null, "raman_active": false, "kinetic_energy": "Y 79%"}, {"frequency_cm-1": 122, "symmetry": "Eu (⊥ c)", "relative_intensity": 19, "raman_active": false, "kinetic_energy": "La 71%"}, {"frequency_cm-1": 124, "symmetry": "A2u (∥ c)", "relative_intensity": 10, "raman_active": false, "kinetic_energy": "Y 50%, La 42%"}, {"frequency_cm-1": 157, "symmetry": "Eu (⊥ c)", "relative_intensity": 0, "raman_active": false, "kinetic_energy": "O 78%, Y 19%"}, {"frequency_cm-1": 162, "symmetry": "A1u", "relative_intensity": null, "raman_active": false, "kinetic_energy": "La 98%"}, {"frequency_cm-1": 187, "symmetry": "Eg", "relative_intensity": null, "raman_active": true, "kinetic_energy": "O 62%, Y 30%"}, {"frequency_cm-1": 230, "symmetry": "A2u (∥ c)", "relative_intensity": 4, "raman_active": false, "kinetic_energy": "O 62%, Ir 23%"}, {"frequency_cm-1": 232, "symmetry": "Eu (⊥ c)", "relative_intensity": 37, "raman_active": false, "kinetic_energy": "Y 55%, O 33%"}, {"frequency_cm-1": 243, "symmetry": "Eg", "relative_intensity": null, "raman_active": true, "kinetic_energy": "O 50%, Y 40%"}, {"frequency_cm-1": 269, "symmetry": "A2g", "relative_intensity": null, "raman_active": false, "kinetic_energy": "O 81%, Ir 19%", "motion": "turns IrO₆ groups"}, {"frequency_cm-1": 301, "symmetry": "A1u", "relative_intensity": null, "raman_active": false, "kinetic_energy": "O 100%", "motion": "bends IrO₆ groups"}, {"frequency_cm-1": 303, "symmetry": "Eu (⊥ c)", "relative_intensity": 23, "raman_active": false, "kinetic_energy": "O 78%, Ir 20%", "motion": "bends IrO₆ groups"}, {"frequency_cm-1": 313, "symmetry": "Eg", "relative_intensity": null, "raman_active": true, "kinetic_energy": "O 82%, Ir 18%", "motion": "bends IrO₆ groups"}, {"frequency_cm-1": 337, "symmetry": "A1g", "relative_intensity": null, "raman_active": true, "kinetic_energy": "O 100%", "motion": "bends IrO₆ groups"}, {"frequency_cm-1": 388, "symmetry": "Eu (⊥ c)", "relative_intensity": 90, "raman_active": false, "kinetic_energy": "O 91%", "motion": "bends IrO₆ groups"}, {"frequency_cm-1": 405, "symmetry": "Eg", "relative_intensity": null, "raman_active": true, "kinetic_energy": "O 94%", "motion": "bends IrO₆ groups"}, {"frequency_cm-1": 410, "symmetry": "A2u (∥ c)", "relative_intensity": 17, "raman_active": false, "kinetic_energy": "O 86%", "motion": "bends IrO₆ groups"}, {"frequency_cm-1": 419, "symmetry": "A2g", "relative_intensity": null, "raman_active": false, "kinetic_energy": "O 93%", "motion": "bends IrO₆ groups"}, {"frequency_cm-1": 430, "symmetry": "Eu (⊥ c)", "relative_intensity": 39, "raman_active": false, "kinetic_energy": "O 96%", "motion": "bends IrO₆ groups"}, {"frequency_cm-1": 434, "symmetry": "Eg", "relative_intensity": null, "raman_active": true, "kinetic_energy": "O 96%", "motion": "bends IrO₆ groups"}, {"frequency_cm-1": 516, "symmetry": "A2u (∥ c)", "relative_intensity": 80, "raman_active": false, "kinetic_energy": "O 88%", "motion": "stretches Ir–O antisymmetrically"}, {"frequency_cm-1": 526, "symmetry": "Eu (⊥ c)", "relative_intensity": 0, "raman_active": false, "kinetic_energy": "O 99%", "motion": "stretches Ir–O antisymmetrically"}, {"frequency_cm-1": 529, "symmetry": "A1g", "relative_intensity": null, "raman_active": true, "kinetic_energy": "O 100%", "motion": "bends IrO₆ groups"}, {"frequency_cm-1": 529, "symmetry": "A1u", "relative_intensity": null, "raman_active": false, "kinetic_energy": "O 99%", "motion": "bends IrO₆ groups"}, {"frequency_cm-1": 531, "symmetry": "Eu (⊥ c)", "relative_intensity": 100, "raman_active": false, "kinetic_energy": "O 93%", "motion": "stretches Ir–O antisymmetrically"}, {"frequency_cm-1": 548, "symmetry": "Eg", "relative_intensity": null, "raman_active": true, "kinetic_energy": "O 98%", "motion": "stretches Ir–O antisymmetrically"}, {"frequency_cm-1": 554, "symmetry": "Eg", "relative_intensity": null, "raman_active": true, "kinetic_energy": "O 94%", "motion": "stretches Ir–O antisymmetrically"}, {"frequency_cm-1": 691, "symmetry": "A2g", "relative_intensity": null, "raman_active": false, "kinetic_energy": "O 89%", "motion": "stretches Ir–O antisymmetrically"}, {"frequency_cm-1": 695, "symmetry": "A1u", "relative_intensity": null, "raman_active": false, "kinetic_energy": "O 100%", "motion": "stretches Ir–O symmetrically"}, {"frequency_cm-1": 716, "symmetry": "A1g", "relative_intensity": null, "raman_active": true, "kinetic_energy": "O 100%", "motion": "stretches Ir–O symmetrically"}]}, "ground_state": {"method": "r²SCAN", "program": "dft", "energy_above_hull_meV_per_atom": 64, "magnetic_order": "antiferromagnetic"}, "notes_on_the_results": {"notes": ["The second strongest line, at 388 cm⁻¹, is 90% as strong as the strongest, so a small error could make them change places.", "The Born charges, as means over directions and each element's atoms, are 5.19 for La, 3.78 for Y, 6.88 for Ir and −2.64 for O. A line's dipole needn't follow from the mean Born charges, since their principal values run from 1.61 to 4.87 for Y and from −4.53 to −1.09 for O.", "The polar mode at 47 cm⁻¹ is so soft that it would need more k-points than we allow.", "The remaining notes are on the crystal's structure and ground state.", "The ground state's band edges weren't searched for again with spin–orbit coupling, so its gap with that may be too wide.", "Without a U, the gap in r²SCAN of a compound with moments on an open d shell can be several times too narrow."]}, "run_times": {"this_property": ["r²SCAN finite-difference Γ-point phonons with their ground state (36 atoms, 72 k-points, spin-polarised): 44 min on 16 vCPUs (AMD EPYC).", "r²SCAN single point with Berry-phase polarisation, 28 runs (36 atoms, 112 k-points, spin-polarised): 34 s to 3.4 min each on 16 vCPUs, summing to 53 min.", "HSE06 single point (36 atoms, 16 k-points, spin-polarised): 3.7 min on 16 vCPUs (Intel Xeon).", "HSE06 DFPT permittivity and Born charges with their ground state (36 atoms, 16 k-points, further k-points of its own for the field's response, spin-polarised): 16 min on 32 vCPUs (Intel Xeon).", "Together these used 35 vCPU-hours."]}}